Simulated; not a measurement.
{"formula": "TaWS4", "space_group": "Amm2", "property": "relaxed structure and formation energy", "method": {"name": "r²SCAN+rVV10", "program": "our DFT code", "known_error": "On layered crystals in our tests, it missed measured formation enthalpies by 0.08 eV per atom and volumes by 1.9% on average. Its competing phases and elements may have used any of our builds. Put on one zero, their energies agreed within 0.13 meV per atom in nine of ten, but about one magnetic run in fifty ended in another state."}, "notes": ["A learned potential took the relaxation's first steps, and DFT finished it. No distortion of lower symmetry was looked for, except any that an order of spins or orbitals brings, so the crystal may be unstable against one.", "The values with spin–orbit coupling rest on a further run, with no atom moved. All the others leave it out. In our tests on six compounds, our DFT code and VASP differed by 0.01 eV per atom on average in the coupling's effect on the formation energy.", "The hull is built from a list of measured and predicted phases of these elements, in the same method. Most of those were relaxed by a learned potential and then loosely by DFT, which in a few left the potential's cell as it was.", "In our tests the cohesive energies of 22 transition metals missed by 0.4 eV per atom on average, and a compound carries its elements' errors in proportion.", "The states at the Fermi level are averaged over about 0.1 eV.", "A label such as S1 counts that element's sites, in the structure's order.", "The formation energy is relative to bcc Ta, bcc W and orthorhombic S₈."], "caution": "Some of these results are doubtful; see the notes after them.", "values": {"formation_energy_eV_per_atom": -1.046, "energy_above_hull_meV_per_atom": 16, "cohesive_energy_eV_per_atom": 5.89, "band_gap_eV": 0.0, "states_at_fermi_level_per_eV_per_atom": 0.33, "unenhanced_sommerfeld_coefficient_mJ_per_K2_per_mol_of_atoms": 0.79, "density_g_per_cm3": 7.21, "volume_Å3_per_atom": 18.94, "magnetic_order": "none", "list_of_orders": [{"order": "parallel spins", "energy_meV_per_magnetic_atom": -2.7}, {"order": "no moments", "energy_meV_per_magnetic_atom": 0}], "formation_energy_with_spin_orbit_eV_per_atom": -1.036, "band_gap_with_spin_orbit_eV": 0.0, "states_at_fermi_level_with_spin_orbit_per_eV_per_atom": 0.35, "dimensions_of_bonding": 2, "is_polar": true, "nearest_neighbours_Å": {"W–S": 2.41, "Ta–S": 2.44}, "neighbours": {"Ta": "6 S (4 at 2.44 and 2 at 2.46 Å), 4 W (2 at 3.21 and 2 at 3.30 Å) and 2 Ta at 3.26 Å [TaS₆ trigonal prism]", "W": "6 S (2 at 2.41 and 4 at 2.42 Å), 4 Ta (2 at 3.21 and 2 at 3.30 Å) and 2 W at 3.26 Å [WS₆ trigonal prism]", "S1": "2 W at 2.42 Å and 1 Ta at 2.46 Å", "S2": "1 W at 2.41 Å and 2 Ta at 2.44 Å"}, "lowest_mixture_of_other_formulas": [{"formula": "TaS2", "space_group": "P6_3/mmc", "share_of_atoms": 0.5, "formation_energy_eV_per_atom": -1.209, "structure_is_from": "the Materials Project"}, {"formula": "WS2", "space_group": "P6_3/mmc", "share_of_atoms": 0.5, "formation_energy_eV_per_atom": -0.916, "structure_is_from": "the Materials Project"}], "energy_above_that_mixture_meV_per_atom": 16}, "structure": {"cell": {"a": 3.26, "b": 12.371, "c": 5.635}, "sites": [["Ta", "2a", 0, 0, 0], ["W", "2b", 0.5, 0, 0.4917], ["S", "4d", 0, 0.1237, 0.6574], ["S", "4e", 0.5, 0.1263, 0.1651]], "relaxed_in": "r²SCAN+rVV10", "before_relaxation": {"source": "a calculated one from the Open Quantum Materials Database", "space_group": "Amm2", "cell": {"a": 3.268, "b": 19.79, "c": 5.668}, "sites": [["Ta", "2a", 0, 0, 0], ["W", "2b", 0.5, 0, 0.4957], ["S", "4d", 0, 0.0781, 0.6592], ["S", "4e", 0.5, 0.079, 0.1678]]}}, "repeats": [{"of": "relaxation and ground state", "report": ["VASP relaxed TaWS₄ again in r²SCAN+rVV10, from our DFT code's structure but with its own starting spins, with VASP's own PAW files and energies of the elements. Our DFT code's values are in brackets.", "It has space group Amm2, with a = 3.261 Å (3.260 Å), b = 12.358 Å (12.371 Å), c = 5.634 Å (5.635 Å), and no atom shifted by more than 0.001 Å within the cell.", "Formation energy: −1.049 eV per atom (−1.046).", "Volume: 18.92 Å³ per atom (18.94).", "Gap: 0.00 eV (0.00)."], "run_times": {"this_calculation": ["The learned potential PET-OMat, finite-difference Hessian to precondition DFT's relaxation, 2 runs (6 atoms): 11 to 12 s each on 4 vCPUs (AMD EPYC)."]}}], "notes_on_the_results": {"notes": ["The crystal's relaxation moved far from the starting structure.", "Through its 6 S, Ta shares edges with 2 Ta and 4 W. Through its 6 S, W shares edges with 4 Ta and 2 W.", "The strongest bonds, judged by their lengths, form layers, and the shortest contact between those is S–S at 3.50 Å.", "Another structure of this formula, one from OQMD in space group Cmm2, lies 1 meV per atom above the crystal, which counts as a tie, and has nearly the same volume.", "This is the lowest state found from eight collinear starts. The list's distances and energies, per Ta or W atom, are from rougher runs with fewer k-points, on the structure relaxed from parallel spins. With the two compared states relaxed and with the full k-points, the lowest of them loses its moments."]}, "run_times": {"relaxation_and_ground_state": ["The learned potential PET-MAD, first guess at the structure, which DFT may not use (6 atoms): 12 s on 4 vCPUs (AMD EPYC).", "Our DFT code, r²SCAN+rVV10 single point, 6 runs (6 atoms): from 7 s (320 k-points, light settings) to 15 s (320 k-points, spin-polarised, light settings) on 4 vCPUs (AMD EPYC), summing to 66 s.", "Our DFT code, r²SCAN+rVV10 single point, 5 runs (12 atoms, spin-polarised, light settings): from 10 s (160 k-points) to 20 s (192 k-points) on 16 vCPUs (AMD EPYC), summing to 67 s.", "Our DFT code, r²SCAN+rVV10 relaxation, 7 runs (6 atoms): from 17 s (792 k-points, 6 steps) to 43 s (280 k-points, spin-polarised, 14 steps) on 16 vCPUs, summing to 3.1 min.", "Our DFT code, r²SCAN+rVV10 single point with band energies (6 atoms, 384 k-points, bands at 296 k-points): 10 s on 16 vCPUs (AMD EPYC).", "Our DFT code, r²SCAN+rVV10 single point with density of states (6 atoms, 150 k-points, 1,200-point k-mesh for the density of states): 21 s on 4 vCPUs (AMD EPYC).", "Our DFT code, r²SCAN+rVV10+SOC single point with density of states (6 atoms, 150 k-points, 1,200-point k-mesh for the density of states): 16 s on 16 vCPUs (AMD EPYC).", "Together these used 82 vCPU-minutes."]}}